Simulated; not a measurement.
{"property": "charge levels of a point defect", "host": "silicon", "formula": "Si", "space_group": "Fd-3m", "defect": "an interstitial Ni", "symbol": "Ni_i", "method": "The defects' values and the gaps are calculated by DFT, and not measured. The main ones are the hybrid HSE06's, with r²SCAN's beside them where those were obtained. The program is the DFT code, a plane-wave PAW code, at 420 eV, with one mean-value k-point in each supercell. In every functional the cell is held at r²SCAN's lattice, and the host's sites and the distances between them are r²SCAN's. At each charge r²SCAN relaxed many starts in the small cell (sites, bonds made or broken, spins and random moves), and the best of those in the main cell. HSE06 then relaxed the best few at the charges that might be stable, with further starts where a carrier might settle on one atom. In the main cell the lowest states' energies add r²SCAN's change from that k-point to a 2×2×2 mesh. Charged cells have Kumagai and Oba's correction (Phys. Rev. B 89, 195205), by our own code, with the static permittivity. Band edges are the perfect crystal's in the same functional, a hybrid's from a coarse mesh plus r²SCAN's change to a fine one, and they aren't shifted to the measured gap. As a check of the size, r²SCAN's lowest structures were relaxed again in the large cell. There is no spin–orbit coupling, dispersion term or vibrational energy. Each run's spin is collinear and fixed. Open shells with no net spin were tried only on dangling bonds in a covalent crystal, or where some moments had turned over by themselves. Holes on separate anions were mostly tried only with parallel spins, so their net spin is undecided.", "known_error": "Against 60 measured levels of pairs, most of them in Si and none a deep one in an oxide, this method's HSE06 missed by 0.09 eV on average and by at most 0.42, so close levels or spins may be in the wrong order, and 14 of the 60 came out metastable or at or beyond a band's edge. Against 18 measured binding energies HSE06 missed by 0.21 eV on average and by at most 0.74, nearly always binding too strongly. Other functionals' values weren't checked against measurements. Levels in wide-gap oxides and nitrides are probably less sure, since they move with the share of exact exchange. The large cell moved about 95% of r²SCAN's levels and bindings by 0.09 eV or less, though it tends to move a layered host's further. Searching 61 defects again, with three times the random moves, found a lower state in HSE06 for 5 of them, by 0.2 to 0.5 eV, and at 7 of 183 stable charges.", "definitions": "Each charge has the lowest sites, shape and spin that were found for it, so a level may join states on unlike sites. Levels are thermodynamic. Stable charges, structures and unlabelled values are HSE06's. A level at or just beyond an edge is of a localised state, and may lie inside the real gap, above all where HSE06's is too narrow. Another functional's values are for the same charges, from its own valence band, and may lie outside its own gap. They're left out where no such state was obtained in it, or its lowest isn't counted. A state isn't counted if a carrier has over 30% of its weight spread on the far half of the atoms, so shallow, hydrogen-like levels are missing, and such a donor or acceptor shows as charged across the gap. Nor is one in which the host breaks down at an extreme charge, by joining its anions with more holes than the parts bring or by further atoms leaving their sites, though most that have a milder charge's shape do count, as do most pairs with v_O at +2. Such states weren't searched in full. A state's energy is its cell's less the perfect cell's, with its electrons exchanged at the valence band's top and no reservoir for its atoms. Its nearest atoms are in Å from its middle. An atom's moment is the spin in its share of the cell, which can be a neighbour's dangling bond's. A small v is a vacancy.", "notes_with_values_in_HSE06_unless_they_name_another_method": [], "band_gap_eV": {"HSE06": 1.14, "r2SCAN": 0.77}, "stable_charges_in_HSE06": [0], "charge_transition_levels": [], "levels_at_or_just_beyond_an_edge_in_HSE06": [{"transition": "(+1/0)", "above_valence_band_eV": {"HSE06": -0.02}, "below_conduction_band_in_HSE06_eV": 1.16}], "states": [{"method": "HSE06, with r²SCAN's change to the finer mesh in its energy", "charge": 1, "stable_for_fermi_levels_eV": null, "net_spin_μB": 1, "structure": "One Ni lies between the sites, with 6 Si at 2.30 to 2.34 Å. Its largest moments, in μB, are 0.44 on Ni.", "energy_eV": {"HSE06": -5837.134}, "of_which_Kumagai_Oba_correction_eV": 0.15}, {"method": "HSE06, with r²SCAN's change to the finer mesh in its energy", "charge": 0, "stable_for_fermi_levels_eV": [0.0, 1.14], "net_spin_μB": 0, "structure": "One Ni lies between the sites, with 6 Si at 2.29 to 2.35 Å.", "energy_eV": {"HSE06": -5837.149}, "of_which_Kumagai_Oba_correction_eV": 0, "nearest_atoms": ["Ni 0.00 0.00 0.00", "Si -0.84 -1.96 0.84", "Si 1.96 0.85 0.84", "Si -0.84 0.85 -1.96", "Si 0.54 -0.54 2.22", "Si -2.22 -0.54 -0.54", "Si 0.54 2.22 -0.54", "Si 1.88 -1.88 -1.88"]}], "search": {"charges_tried": [-2, -1, 0, 1, 2], "r2SCAN_relaxations_in_the_small_cell": 285, "r2SCAN_relaxations_in_the_main_cell": 10, "HSE06_relaxations": 2}, "host_crystal": {"lattice": "relaxed in r²SCAN", "primitive_cell_Å": ["0.0000 2.7221 -2.7221", "-2.7221 -2.7221 0.0000", "0.0000 2.7221 2.7221"], "atoms_Å": ["Si -2.0415 0.6805 -2.0416", "Si -0.6805 2.0416 2.0416"], "static_permittivity_in_r2SCAN_xx_yy_zz": [11.7, 11.7, 11.7], "supercells": {"small": {"atoms": 64, "nearest_image_Å": 10.9}, "main": {"atoms": 216, "nearest_image_Å": 16.3, "matrix": [[-3, -6, -3], [-3, 0, 3], [-3, 0, -3]], "k_point": [0.23, -0.23, -0.25]}, "large": {"atoms": 512, "nearest_image_Å": 21.8}}}, "run_times": ["search of many r²SCAN relaxations, four at a time, in the small cell, 5 runs (65 atoms): 472 to 1,395 s each on 16 vCPUs (AMD EPYC).", "r²SCAN relaxation, in the main cell, 11 runs: 70 to 274 s each on 8 vCPUs (AMD EPYC).", "HSE06 band edges, in the primitive cell (2 atoms): 7 s on 32 vCPUs (AMD EPYC).", "r²SCAN band edges, in the primitive cell, 2 runs (2 atoms): 6 to 14 s each on 32 vCPUs (AMD EPYC).", "HSE06 relaxation, in the main cell, 3 runs: 7 to 20 s each on one H100.", "r²SCAN single point, in the main cell on 2×2×2 k-points, 5 runs: 87 to 305 s each on 16 vCPUs (AMD EPYC).", "r²SCAN single point, in the main cell, 2 runs: 92 to 127 s each on 8 vCPUs (AMD EPYC).", "r²SCAN relaxation, in the large cell: 113 s on 32 vCPUs (AMD EPYC).", "r²SCAN relaxation, in the large cell, 2 runs: 9 to 19 s each on one H100."]}